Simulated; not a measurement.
{"series": "Capture at the levels of Ta_Si in silicon", "what_changes": "the charge", "about": "These values are gathered from the members' own records, and the series may have further members that aren't given here. A pair of members is compared in the methods that have both. The methods disagree on it if two put it in opposite orders, each by more than any stated margin, and it's otherwise too close to tell if one is within that margin. Signs are counted likewise. A percentage is null where the mean size is within the margin. Agreement between methods doesn't show that they're right.", "quantities": [{"quantity": "the level above the valence band, in eV", "methods_and_checks": ["DFT, in supercells of 120 to 224 sites, with the screened hybrid HSE06, r²SCAN with 1/ε∞ of exact exchange (DD-r²SCAN), the middle-range hybrid HISS and plain r²SCAN. Each has its own band edges and its own curves, along the line between the two charges' minima. A small v is a vacancy. HSE06's levels passed their lab check, missing 55 measured ones, mostly in Si, Ge and GaN, by 0.13 eV on average (10% of the gap), while HISS's and r²SCAN's failed it. HSE06's differences within a host missed by 0.14 eV, nearly their own mean size, its only three in oxides were about 0.4 eV too shallow, and no gate oxide or silicon nitride was checked."], "members": [{"member": "(+1/0)", "note": "Its own record has further notes.", "HSE06": 0.35, "DD-r²SCAN": 0.28, "HISS": 0.29, "r²SCAN": 0.15}, {"member": "(0/-1)", "HSE06": 0.79, "DD-r²SCAN": 0.72, "HISS": 1.02, "r²SCAN": 0.51}], "agreement": {"margin": 0.03, "all methods": {"on_each_member's_sign": {"agree": 2, "disagree": 0}, "on_each_pair's_order": {"agree": 1, "disagree": 0}}, "DD-r²SCAN against HSE06": {"on_each_member's_sign": {"agree": 2, "disagree": 0}, "on_each_pair's_order": {"agree": 1, "disagree": 0}, "mean_difference": -0.07, "mean_absolute_difference_as_percent_of_the_mean_size": 12.3, "mean_absolute_difference_in_changes_between_members_as_percent_of_their_mean_size": 0.0}, "HISS against HSE06": {"on_each_member's_sign": {"agree": 2, "disagree": 0}, "on_each_pair's_order": {"agree": 1, "disagree": 0}, "mean_difference": 0.085, "mean_absolute_difference_as_percent_of_the_mean_size": 25.4, "mean_absolute_difference_in_changes_between_members_as_percent_of_their_mean_size": 65.9}, "r²SCAN against HSE06": {"on_each_member's_sign": {"agree": 2, "disagree": 0}, "on_each_pair's_order": {"agree": 1, "disagree": 0}, "mean_difference": -0.24, "mean_absolute_difference_as_percent_of_the_mean_size": 42.1, "mean_absolute_difference_in_changes_between_members_as_percent_of_their_mean_size": 18.2}}}, {"quantity": "the mean of the two charges' relaxation energies, in eV", "methods_and_checks": ["DFT, in supercells of 120 to 224 sites, with the screened hybrid HSE06, r²SCAN with 1/ε∞ of exact exchange (DD-r²SCAN), the middle-range hybrid HISS and plain r²SCAN. Each has its own band edges and its own curves, along the line between the two charges' minima. A small v is a vacancy. These missed their lab check: 20 in HSE06, mostly in GaN, were too large by 0.17 eV on average (53% of their mean), as an offset and not a factor, though changes within a host were good to 28%."], "members": [{"member": "(+1/0)", "note": "Its own record has further notes.", "HSE06": 0.32, "DD-r²SCAN": 0.31, "r²SCAN": 0.29}, {"member": "(0/-1)", "HSE06": 0.03, "DD-r²SCAN": 0.03, "HISS": 0.03, "r²SCAN": 0.03}], "agreement": {"margin": 0.03, "all methods": {"on_each_member's_sign": {"agree": 1, "disagree": 0, "too_close_to_tell": 1}, "on_each_pair's_order": {"agree": 1, "disagree": 0}}, "DD-r²SCAN against HSE06": {"on_each_member's_sign": {"agree": 1, "disagree": 0, "too_close_to_tell": 1}, "on_each_pair's_order": {"agree": 1, "disagree": 0}, "mean_difference": -0.005, "mean_absolute_difference_as_percent_of_the_mean_size": 2.9, "mean_absolute_difference_in_changes_between_members_as_percent_of_their_mean_size": 3.4}, "r²SCAN against HSE06": {"on_each_member's_sign": {"agree": 1, "disagree": 0, "too_close_to_tell": 1}, "on_each_pair's_order": {"agree": 1, "disagree": 0}, "mean_difference": -0.015, "mean_absolute_difference_as_percent_of_the_mean_size": 8.6, "mean_absolute_difference_in_changes_between_members_as_percent_of_their_mean_size": 10.3}}}]}